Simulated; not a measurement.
{"conductor": "Cu (fcc)", "grain_boundary": "asymmetric 52.2° boundary (3 -4 0)/(2 -11 10) (Σ75)", "guest": "N", "series": ["One N atom in each repeat of the asymmetric 52.2° boundary (3 -4 0)/(2 -11 10) (Σ75) of Cu (fcc)"], "method_of_the_energies": "Plane-wave PAW DFT in our DFT code, at 0 K, without vibrations or spin–orbit coupling. The periodic cell has 251 atoms, and two boundaries about 15 Å apart, which an inversion makes alike. r²SCAN relaxed its atoms (to 0.015 eV/Å, on a coarser mesh, and without the program's test for saddles) and its third vector. The energies are single points on a mesh of 20 k-points in the whole zone, in a single layer along the normal, with a Gaussian smearing of 0.15 eV extrapolated to none, and with the search for lower electronic states on. Those in PBEsol and RPBE are on r²SCAN's structures, scaled evenly to each method's own bulk volume. The plane waves fade out smoothly around 540 eV in r²SCAN, 510 eV in PBEsol and 510 eV in RPBE. The segregation energy is the cost of moving the guest to the boundary from the perfect crystal, so a negative one favours the boundary. In the perfect crystal the guest has the lowest of 3 forms that r²SCAN relaxed, in holes that a learned potential proposed or in an atom's place. That cell is fixed, and has 144 sites and 78 k-points. Any of the host's atoms that are gained or lost count at the bulk's energy. The clean boundary has the same cutoffs and k-points.", "method_of_the_resistance": "Landauer transmission at zero bias between two semi-infinite perfect crystals, from plane-wave PAW DFT in our DFT code, in r²SCAN, PBEsol and LAK (the meta-GGA of Lebeda, Aschebrock and Kümmel), all on one structure. The junction's potential comes from a slab of 379 atoms, with about 15 Å or more of each crystal, k-points that span 38 Å or more, a Gaussian smearing of 0.1 eV and no search for lower electronic states. Each crystal's potential comes from a bulk run of its own. The plane waves fade out smoothly around 540 eV in r²SCAN, 510 eV in PBEsol and 570 eV in LAK. The conductance per area, G, is averaged over the electrons' energies at 300 K, with the atoms at rest, and is summed over 62 inequivalent k-points in r²SCAN, on a fixed mesh of 12×10. With G₁ and G₂ the perfect crystals' ballistic conductances, the specific resistance is 1/G − (1/G₁ + 1/G₂)/2, a formula that takes the arriving electrons' directions to be randomised. 1 fΩ m² is 10⁻¹⁵ Ω m². The junction is one boundary of the periodic cell, cut midway to the next on each side, and not relaxed again. The program's second, refined self-consistent run was left out.", "structure_found_by": "The clean boundary is the lowest that r²SCAN relaxed after a search on learned potentials. The learned potential PET-MAD relaxed one N atom in each of 176 of the boundary's holes, which gave 90 unlike sites that lie within 4 Å of its plane and beside a disturbed atom. This series takes that potential's three lowest, and others spread evenly over its ranks. This one was number 30 from the lowest, and r²SCAN relaxed it, with no annealing. The guests repeat with the cell.", "tests": "For three lone O and C atoms at such boundaries in Ru and Cu, finer meshes at the boundary changed the segregation energy by at most 0.025 eV (2.5%). A finer sum over k-points, with 15 Å of each crystal in place of 11, changed the added resistance by at most 3% of itself. Thicker grains weren't tested with a guest. Without one, grains about 1.7 times as thick changed the resistance by 7% in MoSi2, by 4% in Cu and by under 2% in seven other conductors. On 15 ordered grain boundaries in 11 conductors, 25 Å of each crystal in the slab changed the resistance by at most 0.5%. As a second code, SIESTA with TBtrans repeated 21 of our smaller general boundaries and faults in PBEsol, on the same structures and by the same formula. Of those, 9 had guests, and all were drawn at random. Our DFT code's whole resistance differed from SIESTA's by a median 0.9%, and by at most 19%.", "lab_check": "We found no usable measurement of what a known amount of an impurity adds to a boundary's resistance. On elemental metals' clean boundaries this method missed its lab check, as in earlier studies, since real polycrystals resisted up to several times as much. These energies haven't been compared with measurements.", "geometry": {"chosen": "At random, from the boundaries with unlike planes on the two sides that fit a small periodic cell, are turned by over 15° and lie over 10° from a symmetric one, leaving out those near Σ3 to Σ11. It stands for a general boundary, but isn't a draw from a real film's.", "lower grain": {"plane": "(3 -4 0)", "along_x": "[4 3 1]"}, "upper grain": {"plane": "(2 -11 10)", "along_x": "[5 0 -1]"}, "disorientation_deg": 52.2, "that_smallest_equivalent_rotation's_axis_from_the_boundary's_normal_deg": 90, "sigma": 75, "largest_strain_of_either_grain_in_the_plane_percent": 0.0, "r²SCAN_lattice_constants_A": [3.576, 3.576, 3.576]}, "guests_per_nm2": 1.04, "segregation_energy_eV": {"r²SCAN": -0.53, "PBEsol": -0.54, "RPBE": -0.37}, "resistance": {"r²SCAN": {"specific_resistance_fOhm_m2": 0.318, "conductance_per_fOhm_m2": 0.8517, "perfect_crystal's_ballistic_conductance_per_fOhm_m2": 1.17, "percent_of_channels_reflected": 27.1, "percent_that_must_reflect_for_want_of_a_channel_at_the_same_wavevector_of_this_cell": 3.0, "change_in_the_resistance_on_every_other_k_point_percent": 0.0}, "PBEsol": {"specific_resistance_fOhm_m2": 0.315, "conductance_per_fOhm_m2": 0.8542, "perfect_crystal's_ballistic_conductance_per_fOhm_m2": 1.17, "percent_of_channels_reflected": 26.9, "percent_that_must_reflect_for_want_of_a_channel_at_the_same_wavevector_of_this_cell": 3.0, "change_in_the_resistance_on_every_other_k_point_percent": 0.0}, "LAK": {"specific_resistance_fOhm_m2": 0.325, "conductance_per_fOhm_m2": 0.8454, "perfect_crystal's_ballistic_conductance_per_fOhm_m2": 1.17, "percent_of_channels_reflected": 27.5, "percent_that_must_reflect_for_want_of_a_channel_at_the_same_wavevector_of_this_cell": 3.0, "change_in_the_resistance_on_every_other_k_point_percent": -0.3}}, "its_range_across_methods_as_percent_of_their_mean": 3.2, "resistivity_that_one_such_boundary_across_a_line_every_10_nm_would_add_uOhm_cm": {"r²SCAN": 3.18, "PBEsol": 3.15, "LAK": 3.25}, "the_clean_boundary": {"r²SCAN_energy_J_m2": 0.93, "specific_resistance_fOhm_m2": {"r²SCAN": 0.196, "PBEsol": 0.195, "LAK": 0.202}}, "added_resistance": {"fOhm_m2": {"r²SCAN": 0.122, "PBEsol": 0.12, "LAK": 0.124}, "as_percent_of_the_clean": {"r²SCAN": 62.3, "PBEsol": 61.5, "LAK": 61.3}, "agreement": "Every method has the resistance rise.", "fOhm_m2_on_every_other_k_point": {"r²SCAN": 0.119, "PBEsol": 0.118, "LAK": 0.121}}, "the_boundary": {"about": "In r²SCAN, against the perfect crystal with as many atoms. An atom is disturbed if its dozen or so nearest neighbours lie, as a root mean square, over 0.25 Å from their places on either side. Those counts, the distances and the holes are of the host's atoms alone. A guest's neighbours reach to 1.25 times its shortest bond to another element, allowing for the atoms' sizes.", "guests": [{"height_over_the_boundary's_plane_A": -1.4, "neighbours_A": [["Cu", 1.94], ["Cu", 1.95], ["Cu", 1.95], ["Cu", 1.99], ["Cu", 2.05]], "Voronoi_volume_A3": 8.6, "Bader_charge_e": -1.17}], "the_guest_in_the_bulk": {"sort": "an added atom", "neighbours_A": [["Cu", 1.91], ["Cu", 1.91], ["Cu", 1.91], ["Cu", 1.91], ["Cu", 1.92], ["Cu", 1.92]], "Voronoi_volume_A3": 7.0, "Bader_charge_e": -1.26}, "farthest_that_a_host_atom_moved_A": 0.65, "with_the_guests": {"repeat's_area_A2": 95.9, "excess_volume_A3_per_A2": 0.28, "disturbed_atoms_per_nm2": 40.7, "thickness_of_their_layer_A": 7.0, "change_in_pairs_within_3.05_A_per_nm2": {"Cu–Cu": -15.6}, "shortest_distances_A": {"Cu–Cu": {"here": 2.31, "in_the_bulk": 2.53}}, "roomiest_hole's_distance_to_its_atoms_A": {"here": 2.01, "in_the_bulk": 1.79}}, "clean": {"repeat's_area_A2": 95.9, "excess_volume_A3_per_A2": 0.21, "disturbed_atoms_per_nm2": 38.6, "thickness_of_their_layer_A": 5.9, "change_in_pairs_within_3.05_A_per_nm2": {"Cu–Cu": -10.4}, "shortest_distances_A": {"Cu–Cu": {"here": 2.29, "in_the_bulk": 2.53}}, "roomiest_hole's_distance_to_its_atoms_A": {"here": 2.0, "in_the_bulk": 1.79}}}, "structure": {"repeat_in_the_plane_A": [[9.1162, 0.0, 0.0], [2.1037, 10.5187, 0.0]], "lower_crystal": {"fills_the_heights_below_A": -0.179, "vectors_A": [[0.7012, 3.5062, 0.0], [-8.415, 3.5062, 0.0], [-2.4544, 0.4909, 0.3576]], "atoms_A": [["Cu", 0.0, 0.0, 0.0]]}, "atoms_between_A": [["Cu", 0.694, 3.501, -0.017], ["Cu", 0.0, 0.0, 0.0], ["Cu", 1.41, 7.018, 0.017], ["Cu", 8.064, 7.501, 0.361], ["Cu", 6.656, 0.49, 0.372], ["Cu", 7.365, 4.002, 0.375], ["Cu", 5.612, 7.993, 0.709], ["Cu", 4.908, 4.491, 0.712], ["Cu", 4.203, 0.976, 0.715], ["Cu", 2.448, 4.982, 1.048], ["Cu", 1.751, 1.464, 1.054], ["Cu", 3.157, 8.487, 1.065], ["Cu", 8.401, 1.958, 1.434], ["Cu", 9.811, 8.972, 1.441], ["Cu", 9.125, 5.481, 1.445], ["Cu", 5.955, 2.456, 1.788], ["Cu", 7.353, 9.452, 1.795], ["Cu", 6.664, 5.97, 1.802], ["Cu", 4.204, 6.464, 2.12], ["Cu", 3.507, 2.941, 2.137], ["Cu", 4.902, 9.94, 2.143], ["Cu", 1.041, 3.43, 2.454], ["Cu", 2.437, 10.44, 2.486], ["Cu", 1.758, 6.957, 2.524], ["Cu", 7.722, 3.952, 2.873], ["Cu", 8.413, 7.438, 2.874], ["Cu", 6.976, 0.396, 2.885], ["Cu", 4.542, 0.888, 3.209], ["Cu", 5.263, 4.443, 3.22], ["Cu", 5.947, 7.911, 3.234], ["Cu", 2.793, 4.916, 3.512], ["Cu", 2.099, 1.373, 3.54], ["Cu", 3.487, 8.426, 3.585], ["Cu", 8.717, 1.862, 3.908], ["Cu", 10.155, 8.913, 3.95], ["Cu", 9.499, 5.432, 3.965], ["Cu", 6.296, 2.408, 4.261], ["Cu", 7.047, 5.924, 4.325], ["Cu", 7.664, 9.345, 4.345], ["Cu", 4.487, 6.408, 4.598], ["Cu", 3.877, 2.871, 4.642], ["Cu", 5.239, 9.834, 4.68], ["Cu", 1.355, 3.328, 4.87], ["Cu", 2.753, 10.381, 4.969], ["Cu", 2.111, 6.924, 5.114], ["Cu", 8.109, 3.883, 5.342], ["Cu", 8.811, 7.398, 5.371], ["Cu", 7.266, 0.303, 5.414], ["Cu", 4.855, 0.829, 5.662], ["Cu", 5.65, 4.417, 5.727], ["Cu", 6.228, 7.803, 5.829], ["Cu", 3.062, 4.759, 5.923], ["Cu", 2.455, 1.311, 6.003], ["Cu", 3.781, 8.419, 6.171], ["Cu", 8.986, 1.781, 6.397], ["Cu", 9.867, 5.378, 6.521], ["Cu", 10.408, 8.942, 6.532], ["Cu", 6.648, 2.336, 6.657], ["N", 6.278, 6.0, 6.671], ["Cu", 7.957, 9.197, 6.953], ["Cu", 4.409, 6.301, 7.137], ["Cu", 1.595, 3.149, 7.231], ["Cu", 4.307, 3.027, 7.257], ["Cu", 5.522, 9.879, 7.261], ["Cu", 3.088, 10.395, 7.399], ["Cu", 7.931, 6.611, 7.495], ["Cu", 8.304, 3.868, 7.8], ["Cu", 2.233, 7.148, 7.817], ["Cu", 5.305, 0.768, 7.978], ["Cu", 7.725, 0.366, 8.163], ["Cu", 2.729, 4.828, 8.342], ["Cu", 5.868, 7.814, 8.439], ["Cu", 2.94, 1.499, 8.493], ["Cu", 6.123, 5.119, 8.517], ["Cu", 9.331, 8.275, 8.785], ["Cu", 6.421, 2.697, 8.971], ["Cu", 9.621, 5.725, 9.055], ["Cu", 3.677, 8.824, 9.188], ["Cu", 0.891, 3.274, 9.459], ["Cu", 0.981, 0.808, 9.522], ["Cu", 4.078, 6.373, 9.588], ["Cu", 7.253, 9.425, 9.68], ["Cu", 4.349, 3.777, 9.774], ["Cu", 7.536, 6.827, 9.979], ["Cu", 4.717, 1.356, 10.128], ["Cu", 7.851, 4.332, 10.222], ["Cu", 10.596, 9.79, 10.312], ["Cu", 8.153, 1.837, 10.389], ["Cu", 1.916, 7.333, 10.397], ["Cu", 2.275, 4.868, 10.743], ["Cu", 5.032, 10.364, 10.744], ["Cu", 5.46, 7.922, 10.894], ["Cu", 2.59, 2.334, 10.901], ["Cu", 5.77, 5.374, 11.098], ["Cu", 8.899, 8.364, 11.36], ["Cu", 6.494, 0.345, 11.365], ["Cu", 6.115, 2.898, 11.411], ["Cu", 9.267, 5.881, 11.584], ["Cu", 3.313, 8.896, 11.807], ["Cu", 9.592, 3.39, 11.85], ["Cu", 0.816, 0.876, 11.915], ["Cu", 3.679, 6.42, 12.053], ["Cu", 4.001, 3.911, 12.284], ["Cu", 6.816, 9.445, 12.311], ["Cu", 4.344, 1.409, 12.459], ["Cu", 7.159, 6.92, 12.491], ["Cu", 7.505, 4.439, 12.742], ["Cu", 10.318, 9.906, 12.854], ["Cu", 7.851, 1.914, 12.889], ["Cu", 1.562, 7.431, 12.939], ["Cu", 1.898, 4.942, 13.203], ["Cu", 4.7, 10.44, 13.334], ["Cu", 2.233, 2.438, 13.377], ["Cu", 5.071, 7.958, 13.41], ["Cu", 5.406, 5.454, 13.635], ["Cu", 5.752, 2.958, 13.863], ["Cu", 6.115, 0.444, 13.875], ["Cu", 8.559, 8.461, 13.882], ["Cu", 8.913, 5.971, 14.096], ["Cu", 9.247, 3.465, 14.321], ["Cu", 2.968, 8.975, 14.359], ["Cu", 0.491, 0.96, 14.385], ["Cu", 3.309, 6.483, 14.547], ["Cu", 3.643, 3.98, 14.784], ["Cu", 6.459, 9.5, 14.848], ["Cu", 3.991, 1.486, 14.894], ["Cu", 6.811, 6.994, 14.998]], "upper_crystal": {"fills_the_heights_above_A": 15.119, "vectors_A": [[9.1162, 0.0, 0.0], [2.1037, 10.5187, 0.0], [0.3506, -2.5011, 0.1192]], "atoms_A": [["Cu", 6.806, 6.997, 15.059]]}}, "run_times": ["relaxations of the guest in the boundary's holes, on the learned potential PET-MAD (251 atoms): 822 s on 32 vCPUs (Intel Xeon).", "r²SCAN relaxation of the boundary with its guest, in our DFT code (251 atoms): 18 s on one H100.", "r²SCAN single points of the grains' perfect crystals, in our DFT code, 2 runs (1 atoms): 8 to 14 s each on one H200.", "r²SCAN relaxation of the clean boundary, in our DFT code (249 atoms): 11 s on one H200.", "relaxations of the guest in the perfect crystal's holes, on the learned potential PET-MAD (145 atoms): 113 s on 32 vCPUs (AMD EPYC).", "r²SCAN relaxation of the guest in the perfect crystal, in our DFT code, 3 runs (144 to 145 atoms): 12 to 23 s each on one H200.", "r²SCAN single point of the perfect supercell, in our DFT code (144 atoms): 45 s on 16 vCPUs (AMD EPYC).", "r²SCAN single point of the guest in the perfect crystal, in our DFT code (145 atoms): 91 s on one H200.", "r²SCAN single point of the perfect supercell, in our DFT code (144 atoms): 127 s on one H200.", "PBEsol relaxation of the bulk, in our DFT code (1 atoms): 6 s on 16 vCPUs (AMD EPYC).", "PBEsol single point of the guest in the perfect crystal, in our DFT code (145 atoms): 57 s on one H200.", "PBEsol single point of the perfect supercell, in our DFT code (144 atoms): 35 s on one H200.", "RPBE relaxation of the bulk, in our DFT code (1 atoms): 6 s on 16 vCPUs (AMD EPYC).", "RPBE single point of the guest in the perfect crystal, in our DFT code (145 atoms): 77 s on one H200.", "RPBE single point of the perfect supercell, in our DFT code (144 atoms): 41 s on one H200.", "r²SCAN single point of the bicrystal with its guests, in our DFT code (251 atoms): 4,256 s on 32 vCPUs (AMD EPYC 9755).", "PBEsol single point of the bicrystal with its guests, in our DFT code (251 atoms): 1,852 s on 32 vCPUs (Intel Xeon).", "PBEsol single points of the grains' perfect crystals, in our DFT code (1 atoms): 14 s on one H200.", "RPBE single point of the bicrystal with its guests, in our DFT code (251 atoms): 1,334 s on 32 vCPUs (Intel Xeon).", "RPBE single points of the grains' perfect crystals, in our DFT code (1 atoms): 12 s on one H200.", "r²SCAN single point of the bicrystal, in our DFT code (249 atoms): 128 s on one H200.", "PBEsol single point of the bicrystal, in our DFT code (249 atoms): 43 s on one H200.", "RPBE single point of the bicrystal, in our DFT code (249 atoms): 45 s on one H200.", "r²SCAN transmission in our DFT code (379 atoms): 271 s on one H100.", "PBEsol transmission in our DFT code (379 atoms): 232 s on one H100.", "LAK transmission in our DFT code (379 atoms): 286 s on one H100.", "r²SCAN transmission in our DFT code (378 atoms): 236 s on one H200.", "PBEsol transmission in our DFT code (378 atoms): 226 s on one H200.", "LAK transmission in our DFT code (378 atoms): 264 s on one H200.", "r²SCAN relaxation of the boundary with its guests taken out again, in our DFT code (249 atoms): 478 s on 16 vCPUs (Intel Xeon 6975P-C)."]}